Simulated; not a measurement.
{"formula": "CoSO4", "space_group": "Cmcm", "property": "refractive index and optical absorption", "method": {"name": "r²SCAN+U by independent particles, moved to HSE06's gap, without excitons, local fields, phonons or spin–orbit coupling", "program": "dft", "known_error": "We have no test on magnets, and in our tests on 54 other crystals with direct gaps over 1.2 eV, it missed the refractive index measured below the gap by 3% on average."}, "notes": ["In a magnet one shift for all transitions is crude, and those within an ion's own shell, which colour many such crystals, are missing.", "The onsets share the error of HSE06's gap. In our tests on 44 magnetic insulators of 3d metals, HSE06 missed the measured gap, mostly an edge of absorption, by 0.7 eV on average, and was usually too wide.", "The remaining notes are on the crystal's structure and ground state.", "In our tests on oxides, the gap in r²SCAN with a U missed measured ones by 0.5 eV on average, and was about as often too wide as too narrow.", "r²SCAN+U can choose the wrong magnetic order, or give one to a crystal that really has none."], "values": {"refractive_index_at_long_wavelengths": 1.72, "electronic_permittivity": 2.95, "refractive_index_at_589_nm": 1.74, "refractive_index_at_589_nm_by_polarisation": {"along a": 1.72, "along b": 1.75, "along c": 1.74}, "birefringence_at_long_wavelengths": 0.029, "birefringence_at_589_nm": 0.033, "abbe_number": 57, "onset_of_direct_absorption_at_1_per_μm_eV": 5.02, "onset_above_band_gap_eV": 0.16, "onset_of_direct_absorption_at_10_per_μm_eV": 5.95, "direct_absorption_at_589_nm_per_μm": 0, "efficiency_of_an_ideal_solar_cell_0.5_μm_thick_by_direct_absorption_percent": 0.0}, "structure": {"cell": {"a": 5.19, "b": 7.905, "c": 6.536}, "sites": [["Co", "4a", 0, 0, 0], ["S", "4c", 0, 0.3508, 0.25], ["O", "8f", 0, 0.2503, 0.0624], ["O", "8g", 0.2348, 0.4616, 0.25]], "relaxed_in": "r²SCAN+U (U = 2.3 eV on Co)", "starting_structure": "a calculated one from the Materials Project"}, "ground_state": {"method": "r²SCAN+U", "program": "dft", "energy_above_hull_meV_per_atom": 0, "magnetic_order": "antiferromagnetic"}, "notes_on_the_results": {"notes": ["Every transition is moved up by 1.22 eV, which makes the least direct gap 4.86 eV, as in HSE06. That is also its band gap.", "The transition across r²SCAN+U's least direct gap is forbidden or nearly so: its Kane energy 2|p|²/m is under 0.01 eV. No transition at that point up to 3.0 eV higher has a mean Kane energy of 1 eV.", "Some polarisation reaches 1 per μm at 5.00 eV, and at 5.12 eV all of them do, a spread of 0.12 eV. By axis, it is first reached at 5.12 eV along a, 5.00 eV along b and 5.07 eV along c.", "Up to 12 eV, the mean ε₂, smoothed, has peaks of 0.92 at 6.4 eV and 1.1 at 7.2 eV."]}, "run_times": {"this_property": ["HSE06 single point (24 atoms, 24 k-points, spin-polarised): 20 s on 16 vCPUs (AMD EPYC).", "r²SCAN+U single point with independent-particle optics, 2 runs (24 atoms, 144 k-points, spin-polarised): 26 s (1 k-point for the optics, 59 empty bands) and 7.8 min (83 empty bands) on 16 vCPUs (AMD EPYC).", "Together these used 2.3 vCPU-hours."]}}